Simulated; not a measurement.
{"formula": "Be2TeSe", "space_group": "I-42d", "property": "doping limits", "method": {"name": "r²SCAN supercells of the charged native defects, at one k-point, corrected for their size, and set against HSE06's band edges", "program": "VASP 6.6.1, with our DFT code for the band edges and the permittivity, and pydefect 0.10.1 for the correction", "known_error": "Where two crystals' limits differed by 0.75 eV or more, the one with the lower value had reached the higher measured carrier density in 26 of 26 p-type pairs, mostly against three oxides, and 36 of 47 n-type ones, and in wide gaps the limits can be too hopeful by 0.7 eV or more."}, "notes": ["The limits are from vacancies of Be, Te and Se; interstitial Be, Te and Se; the antisites Se on Be, Te on Be, Be on Se and Be on Te. Net charges are in brackets, with any spin. With its electrons paired, each is taken at its usual charges, or, if it has none, at growing charges of both signs, up to one that is too great for it, and beyond 4 only as far as its ions' full charges lead. Unpaired electrons are tried where one of those states has a level for them. A listed state needn't be the defect's stable one anywhere in the gap, and at a high charge may include carriers that the host traps beside it. The supercell has 48 atoms, and its images lie 10.1 Å apart. There, at one mean-value k-point, away from Γ, VASP relaxed 57 defect structures with PBEsol, and then, with r²SCAN, each defect's best at each charge that it held. A relaxation stops, often at its first step in the second functional, once it is predicted to gain under 4 meV more in the first or 8 meV in the second, and that gain is counted. One that runs out of steps may have up to 50 meV left. The size correction (after Kumagai and Oba) uses a static permittivity of 8.0.", "A limit is the Fermi level at which the first of these native defects costs nothing, and says nothing of whether a dopant dissolves or is shallow.", "The remaining notes are on the crystal's structure and ground state.", "The gap in r²SCAN is typically 20 to 30% too narrow, by our tests.", "With spin–orbit coupling a gap in r²SCAN is usually too narrow, so it needn't be nearer the real one than the gap without."], "caution": "Some of these results are doubtful; see the notes after them.", "values": {"host_band_gap_eV": 2.95, "p_type_limit_above_valence_band_eV": -0.67, "n_type_limit_below_conduction_band_eV": 0.51, "growth_for_these_limits": "the best for each doping"}, "structure": {"cell": {"a": 5.412, "c": 10.811}, "sites": [["Be", "8d", 0.2779, 0.25, 0.125], ["Te", "4a", 0, 0, 0], ["Se", "4b", 0, 0, 0.5]], "relaxed_in": "r²SCAN", "starting_structure": "a calculated one from the Alexandria database"}, "ground_state": {"method": "r²SCAN", "program": "our DFT code", "energy_above_hull_meV_per_atom": 28, "magnetic_order": "none"}, "notes_on_the_results": {"notes": ["Aligned by the mean electrostatic potential, HSE06's valence-band top lies 0.31 eV below r²SCAN's, and its conduction-band bottom 0.03 eV above r²SCAN's, whose gap is 2.62 eV with the supercell's settings. These values leave out spin–orbit coupling, which narrows the ground state's gap by 0.19 eV. The chemical potentials are bounded by the crystal's competing phases, calculated in our DFT code with r²SCAN at 0 K. Any lower form of its own formula is ignored. These energies put the crystal 28 meV per atom above its competing phases of other formulas, which is within the functional's error, so it is taken as level with them, which narrows the chemical potentials' range or fixes them.", "p-type limit: −0.67 eV, counted from the valence-band top into the gap, and so inside the band. Only with the Fermi level there would interstitial Be (2+) cost nothing. This is with chemical potentials, counted from the elements at 0 K, of −0.93 eV for Be, 0.00 eV for Te and −0.95 eV for Se, in equilibrium with elemental Te, solid BeSe from the Materials Project and solid BeTe from the Materials Project.", "In that growth, with the Fermi level at the valence-band top, the formation energies, in the order in which the donors would pin it, are 1.34 eV for interstitial Be (2+), 1.41 eV for the Te vacancy (2+), 1.47 eV for the Se vacancy (2+), 2.00 eV for Te on Be (2+), 4.98 eV for Be on Se (4+), 5.02 eV for Be on Te (4+), 2.69 eV for Se on Be (2+), 4.43 eV for Be on Te (3+, spin 1/2), 4.51 eV for Be on Se (3+, spin 1/2), 4.20 eV for Be on Se (2+), 4.39 eV for Be on Te (2+), 2.42 eV for Te on Be (+, spin 1/2), 2.82 eV for the Se vacancy (+, spin 1/2), 2.88 eV for the Te vacancy (+, spin 1/2), 2.91 eV for Se on Be (+, spin 1/2), 3.48 eV for interstitial Be (+, spin 1/2), 5.07 eV for Be on Se (+, spin 1/2) and 5.22 eV for Be on Te (+, spin 1/2). Where a defect costs more at a greater charge, by these energies it never takes that charge with the Fermi level in the gap. Interstitial Be (2+) has 2 Se at 2.24 Å, 2 Te at 2.45 Å and 1 Be at 2.55 Å.", "n-type limit: 0.51 eV, counted from the conduction-band bottom into the gap. With the Fermi level there, the Be vacancy (2−) costs nothing. This is with chemical potentials, counted from the elements at 0 K, of 0.00 eV for Be, −0.93 eV for Te and −1.88 eV for Se, in equilibrium with elemental Be, solid BeSe from the Materials Project and solid BeTe from the Materials Project.", "In that growth, with the Fermi level at the conduction-band bottom, the formation energies, in the order in which the acceptors would pin it, are −1.01 eV for the Be vacancy (2−), 0.95 eV for the Be vacancy (−, spin 1/2), 3.00 eV for the Te vacancy (3−, spin 1/2), 3.01 eV for the Se vacancy (3−, spin 1/2), 2.51 eV for the Se vacancy (2−), 2.59 eV for the Te vacancy (2−), 4.20 eV for Be on Te (3−, spin 1/2), 4.34 eV for Be on Se (3−, spin 1/2), 5.96 eV for Be on Te (4−), 6.47 eV for Be on Se (4−), 3.38 eV for Be on Se (2−), 3.42 eV for Be on Te (2−), 4.50 eV for interstitial Se (2−), 5.60 eV for interstitial Te (2−), 3.03 eV for the Se vacancy (−, spin 1/2), 3.36 eV for the Te vacancy (−, spin 1/2), 3.53 eV for Be on Te (−, spin 1/2), 3.75 eV for Be on Se (−, spin 1/2), 4.77 eV for interstitial Se (−, spin 1/2) and 6.12 eV for interstitial Te (−, spin 1/2). Where a defect costs more at a greater charge, by these energies it never takes that charge with the Fermi level in the gap. Around the Be vacancy (2−), its 2 nearest Se (at first 2.26 Å away) move about 0.05 Å outwards, and its 2 nearest Te (at first 2.43 Å away) move about 0.05 Å inwards.", "HSE06 often falls short in a gap this wide. DD-RSH-CAM, a hybrid whose exact exchange follows the crystal's screening in r²SCAN, puts the band edges 3.3 eV apart, by our DFT code and without spin–orbit coupling. With its edges in place of HSE06's, the same defects would give a p-type limit of −0.56 eV and an n-type limit of 0.72 eV. In our tests on four oxides and nitrides, published n-type limits lay within about 0.2 eV of DD-RSH-CAM's, and three p-type ones between the two hybrids'.", "Se on Be (4+), Se on Be (3+), Te on Be (4+) and Te on Be (3+) are left out, since each doesn't hold that charge here, and takes electrons from the valence band or from distant atoms. Whether a defect holds a charge was tested only in PBEsol or r²SCAN, so a state that is left out might be held with the Fermi level between r²SCAN's band edge and HSE06's. The p-type limit lies beyond r²SCAN's own band edge, so such a state could pin the Fermi level sooner. A hole or an electron in a wide orbital that is made of a band's own states is taken to move with that band's edge from r²SCAN to HSE06. The formation energies above include that change, which is 0.31 eV for the Be vacancy (−, spin 1/2)."]}, "run_times": {"this_property": ["Our DFT code, r²SCAN single point (8 atoms, 75 k-points): 6 s on 4 vCPUs (Intel Xeon Platinum 8375C).", "Our DFT code, HSE06 single point with band energies (8 atoms, 75 k-points, bands at 1 k-point): 41 s on 16 vCPUs (AMD EPYC).", "Our DFT code, r²SCAN single point with band energies (8 atoms, 147 k-points, bands at 4 k-points): 9 s on 4 vCPUs (AMD EPYC).", "Our DFT code, r²SCAN DFPT Γ-point phonons, permittivity and Born charges with their ground state (8 atoms, 5×5×5 k-mesh, further k-points of its own for the field's response): 16 s on 16 vCPUs (AMD EPYC).", "pydefect, finite-size charge corrections, 96 runs: 2 to 3 s each on 4 vCPUs (AMD EPYC), summing to 3.5 min.", "Our DFT code, r²SCAN DFPT permittivity and Born charges with their ground state (8 atoms, 5×5×5 k-mesh, further k-points of its own for the field's response): 13 s on 16 vCPUs (AMD EPYC).", "Our DFT code, RPA@r²SCAN dielectric matrix at one q-point with its ground state (8 atoms, 4 k-points, 661 empty bands, 150 eV screening cutoff): 12 s on 16 vCPUs (AMD EPYC).", "Our DFT code, DD-RSH-CAM single point (8 atoms, 75 k-points): 25 s on 16 vCPUs (AMD EPYC).", "Our DFT code, DD-RSH-CAM's screened stand-in single point with band energies (8 atoms, 75 k-points, bands at 1 k-point): 36 s on 16 vCPUs (AMD EPYC).", "Its runs, timed or not, include those on the perfect crystal, and any on an element, but not those behind its hull of competing phases."]}}